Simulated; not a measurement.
{"formula": "SiSe2", "space_group": "P2_1/c", "property": "point defect", "of": {"defect": "Se on Si's site", "site": ["Si", "4e", 0.3355, 0.1507, 0.7227]}, "method": {"name": "r²SCAN+rVV10 supercell at one k-point, searched from several starting structures in PBEsol, corrected for its size, and set against HSE06's band edges", "program": "VASP 6.6.1, with our DFT code for the band edges and the permittivity, and pydefect 0.10.1 for the correction"}, "notes": ["Charges from +2 to −2 were calculated, in a supercell of 96 atoms whose images lie 13.7 Å apart. There, at one mean-value k-point, away from Γ, VASP relaxed 22 defect structures with PBEsol, and then, with r²SCAN+rVV10, the best at each charge that the defect held. A relaxation stops, often at its first step in the second functional, once it is predicted to gain under 4 meV more in the first or 8 meV in the second, and that gain is counted. One that runs out of steps may have up to 50 meV left. The size correction (after Kumagai and Oba) uses a static permittivity of 4.4 to 8.0 by axis. Of three sites it is on the one that is lowest at a charge of +2, by 0.10 and 0.85 eV in PBEsol. Its other charges were started only there, and on another site its levels may differ. Of the four sites that Si has, only three were calculated.", "The remaining notes are on the crystal's structure and ground state.", "A crystal with this formula and space group has been made, but this one began from another, predicted structure, and needn't have the same arrangement of atoms.", "The gap in r²SCAN+rVV10 is typically 20 to 30% too narrow, by our tests."], "caution": "Some of these results are doubtful; see the notes after them.", "structure": {"cell": {"a": 6.877, "b": 16.45, "c": 11.982, "beta": 90.69}, "sites": [["Si", "4e", 0.1616, 0.1543, 0.2789], ["Si", "4e", 0.1658, 0.5034, 0.2927], ["Si", "4e", 0.3355, 0.1507, 0.7227], ["Si", "4e", 0.336, 0.693, 0.2247], ["Se", "4e", 0.0888, 0.6707, 0.0996], ["Se", "4e", 0.1617, 0.0274, 0.2011], ["Se", "4e", 0.161, 0.2467, 0.1384], ["Se", "4e", 0.2236, 0.1119, 0.8938], ["Se", "4e", 0.281, 0.0347, 0.6219], ["Se", "4e", 0.3324, 0.6092, 0.3757], ["Se", "4e", 0.3379, 0.676, 0.7879], ["Se", "4e", 0.4177, 0.171, 0.3986]], "relaxed_in": "r²SCAN+rVV10", "starting_structure": "a guess, made by putting other elements into another crystal's structure, and relaxing or resizing it with learned potentials"}, "values": {"host_band_gap_eV": 3.09, "stable_charges": [2, 1, 0, -1, -2], "transition_levels": [{"charges": "+2/+1", "above_valence_band_eV": 0.31, "below_conduction_band_eV": 2.78}, {"charges": "+1/0", "above_valence_band_eV": 0.47, "below_conduction_band_eV": 2.62}, {"charges": "0/-1", "above_valence_band_eV": 1.99, "below_conduction_band_eV": 1.1}, {"charges": "-1/-2", "above_valence_band_eV": 2.52, "below_conduction_band_eV": 0.57}], "formation_energy_with_fermi_level_at_valence_band_top_eV": {"+2": 0.43, "+1": 0.74, "0": 1.21, "-1": 3.2, "-2": 5.72}, "formation_energy_with_fermi_level_in_mid_gap_eV": 1.21, "growth_for_these_energies": {"favours_the_defect": "most", "chemical_potentials_from_elements_at_0_K_eV": {"Se": 0.0, "Si": -1.5}, "in_equilibrium_with": ["elemental Se"]}, "opposite_growth": {"chemical_potentials_from_elements_at_0_K_eV": {"Se": -0.75, "Si": 0.0}, "in_equilibrium_with": ["elemental Si"], "adds_to_formation_energy_eV": 2.25}, "unpaired_electrons": {"+2": 0, "+1": 1, "0": 0, "-1": 1, "-2": 0}, "capture_of_a_carrier": {"charge_before": -1, "captures": "hole", "zero_phonon_line_eV": 1.99, "relaxation_energy_eV": 0.7, "mean_phonon_energy_meV": 19, "huang_rhys_factor": 36.3, "classical_barrier_to_nonradiative_capture_eV": 0.6, "emission_peak_if_radiative_eV": 1.29, "emission_width_at_300_K_eV": 0.46}}, "ground_state": {"method": "r²SCAN+rVV10", "program": "our DFT code", "energy_above_hull_meV_per_atom": 0, "magnetic_order": "none"}, "notes_on_the_results": {"notes": ["Aligned by the mean electrostatic potential, HSE06's valence-band top lies 0.32 eV below r²SCAN+rVV10's, and its conduction-band bottom 0.23 eV above r²SCAN+rVV10's, whose gap is 2.54 eV with the supercell's settings. Unless it is said below, a deep level stays put while those edges move, so its depth changes by that edge's shift.", "At a charge of +2, it has 3 Se at 2.38 to 2.73 Å, where Si had 4 Se at 2.29 Å (of which 1 Se is now 3.11 Å away), and one Se atom has moved 0.9 Å away from the defect's site, and two Se have formed a bond of 2.43 Å. At a charge of +1, with one unpaired electron and 76% of the atoms' spin on four Se, it has 4 Se at 2.46 to 2.60 Å, where Si had 4 Se at 2.29 Å, and lies 0.3 Å off the site. At a charge of 0, it has 4 Se at 2.44 to 2.60 Å, where Si had 4 Se at 2.29 Å, and lies 0.4 Å off the site. At a charge of −1, with one unpaired electron and 80% of the atoms' spin on two Se, it has 3 Se at 2.41 to 2.66 Å, where Si had 4 Se at 2.29 Å (of which 1 Se is now 3.04 Å away), and lies 0.7 Å off the site, and 2 Se atoms have moved 0.6 to 0.7 Å off their sites. At a charge of −2, it has 3 Se at 2.50 to 2.59 Å, where Si had 4 Se at 2.29 Å (of which 1 Se is now 3.40 Å away), and lies 0.7 Å off the site, and one Se atom has moved 1.3 Å off its site.", "At a charge of −1 the defect can capture a hole from the valence-band top, which frees 1.99 eV. The atoms then move, by 8.7 amu^½ Å in mass-weighted distance, and give 0.70 eV to phonons, so the emission peaks at 1.29 eV. Of that relaxation, 0.06 eV is the correction for the cell's size, mostly for the ions' polarisation beyond it. The motion and its forces are only those within the cell. By the forces that set off that motion, the phonons' mean energy is 19 meV, and so the Huang–Rhys factor is 36. That makes the band 0.27 eV wide at half its height in the cold, and 0.46 eV at 300 K. The two states' parabolas cross 0.60 eV up, which is the classical barrier to capture without light. Any error in HSE06's gap passes into these energies. Stiff modes rule the phonons' mean energy, so the Huang–Rhys factor is a lower bound. In our tests in GaN, this method's emission peaks were 0.15 to 0.9 eV too low.", "With the Fermi level less than 0.23 eV below the conduction-band bottom its energy is below zero, so it would form until it had pushed the Fermi level back.", "The level (+2/+1) lies inside r²SCAN's own valence band, and would leave the gap if it moved with that edge to HSE06's. The charge +1 is stable by only 0.08 eV, which is within this method's error, so it may not be stable at all. Only the nearest neighbours are listed, so longer bonds may be left out. HSE06 often makes so wide a gap too narrow, by a few tenths of an eV or, in the widest, by over 2 eV, so levels may lie further from one edge or both than is given, and one just inside the true gap may be missed. The edges' error also passes into the formation energies of charged states, and of those with a shallow or localised carrier."], "on_the_method": {"known_error": "This sort of defect wasn't checked systematically, but donors' levels deeper than 0.1 eV were 0.4 eV from measured ones on average, and anion vacancies' 0.6 eV; formation energies were 0.5 eV off for Schottky and Frenkel pairs, nearly all in halides, and a like calculation of neutral oxygen vacancies was 0.8 eV off."}}, "run_times": {"this_property": ["Our DFT code, r²SCAN single point, 2 runs (48 atoms): 16 s (8 k-points) and 29 s (36 k-points) on 16 vCPUs (AMD EPYC).", "Our DFT code, r²SCAN single point with band energies, 3 runs (48 atoms): from 18 s (20 k-points, bands at 4 k-points) to 36 s (8 k-points, bands at 28 k-points) on 16 vCPUs (AMD EPYC), summing to 75 s.", "Our DFT code, HSE06 single point with band energies (48 atoms, 4 k-points, bands at 1 k-point): 6.7 min on 32 vCPUs (Intel Xeon).", "Our DFT code, r²SCAN DFPT Γ-point phonons, permittivity and Born charges with their ground state (48 atoms, 12 k-points, 24-point k-mesh for the density and further k-points of its own for the field's response): 7.5 min on 16 vCPUs (AMD EPYC).", "pydefect, finite-size charge corrections, 21 runs: 2 to 5 s each on 4 vCPUs, summing to 51 s.", "Its runs, timed or not, include those on the perfect crystal, and any on an element, but not those behind its hull of competing phases."]}}